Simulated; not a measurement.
{"formula": "La6Al3Se14", "space_group": "P3", "property": "relaxed structure and formation energy", "method": {"name": "r²SCAN+rVV10", "program": "dft"}, "notes": ["A learned potential took the relaxation's first steps, and DFT finished it. No distortion of lower symmetry was looked for, except any that an order of spins or orbitals brings, so the crystal may be unstable against one.", "The hull is built from a list of measured and predicted phases of these elements, in the same method. Most of those were relaxed by a learned potential and then loosely by DFT, which in a few left the potential's cell as it was.", "The states at the Fermi level are averaged over about 0.1 eV.", "A label such as La1 counts that element's sites, in the structure's order.", "The formation energy is relative to double hcp La, fcc Al and trigonal Se.", "Our list of phases has no other structure of this formula, so none was compared."], "caution": "Some of these results are doubtful; see the notes after them.", "values": {"formation_energy_eV_per_atom": -1.865, "energy_above_hull_meV_per_atom": 32, "cohesive_energy_eV_per_atom": 5.1, "band_gap_eV": 0.0, "states_at_fermi_level_per_eV_per_atom": 0.33, "unenhanced_sommerfeld_coefficient_mJ_per_K2_per_mol_of_atoms": 0.78, "density_g_per_cm3": 5.58, "volume_Å3_per_atom": 26.15, "magnetic_order": "none", "dimensions_of_bonding": 3, "is_polar": true, "nearest_neighbours_Å": {"Al–Se": 2.34, "La–Se": 2.99}, "neighbours": {"La1 and La2": "8 Se at 2.99 to 3.53 Å", "Al1 and Al2": "4 Se at 2.34 to 2.39 Å [AlSe₄ tetrahedron]", "Al3": "6 Se (3 at 2.62 and 3 at 2.63 Å) [AlSe₆ octahedron, angles 86 to 93°]", "Se1, Se2, Se3 and Se4": "1 Al at 2.34 to 2.39 Å and 3 La at 2.99 to 3.17 Å", "Se5": "1 Al at 2.62 Å and 4 La (3 at 2.99 to 3.10 and 1 at 3.53 Å)", "Se6": "1 Al at 2.63 Å and 4 La at 3.00 to 3.31 Å"}, "shortest_distances_of_other_pairs_Å": {"La–Al": 3.71}, "lowest_mixture_of_other_formulas": [{"formula": "La9Al5Se21", "space_group": "R3", "share_of_atoms": 0.845, "formation_energy_eV_per_atom": -1.901, "structure_is_from": "the Materials Project"}, {"formula": "LaSe2", "space_group": "P2_1/c", "share_of_atoms": 0.13, "formation_energy_eV_per_atom": -2.043, "structure_is_from": "the Materials Project"}, {"formula": "Al2Se3", "space_group": "Pnma", "share_of_atoms": 0.024, "formation_energy_eV_per_atom": -0.996, "structure_is_by_analogy": true}], "energy_above_that_mixture_meV_per_atom": 32}, "structure": {"cell": {"a": 10.626, "c": 6.151}, "sites": [["La", "3d", 0.0339, 0.4742, 0], ["La", "3d", 0.2978, 0.1934, 0.5001], ["Al", "1a", 0, 0, 0.0849], ["Al", "1b", "1/3", "2/3", 0.5896], ["Al", "1c", "2/3", "1/3", 0.7298], ["Se", "1a", 0, 0, 0.7052], ["Se", "1b", "1/3", "2/3", 0.2087], ["Se", "3d", 0.0894, 0.239, 0.2264], ["Se", "3d", 0.186, 0.7584, 0.7302], ["Se", "3d", 0.4306, 0.2416, 0.9622], ["Se", "3d", 0.5185, 0.0959, 0.4986]], "relaxed_in": "r²SCAN+rVV10", "before_relaxation": {"source": "a calculated one from the Alexandria database", "space_group": "P3", "cell": {"a": 10.694, "c": 6.21}, "sites": [["La", "3d", 0.0335, 0.472, 0], ["La", "3d", 0.2981, 0.1952, 0.5043], ["Al", "1a", 0, 0, 0.0891], ["Al", "1b", "1/3", "2/3", 0.5904], ["Al", "1c", "2/3", "1/3", 0.7331], ["Se", "1a", 0, 0, 0.7083], ["Se", "1b", "1/3", "2/3", 0.2088], ["Se", "3d", 0.0872, 0.2385, 0.2332], ["Se", "3d", 0.1846, 0.7563, 0.7348], ["Se", "3d", 0.4306, 0.2428, 0.9646], ["Se", "3d", 0.5173, 0.0959, 0.5035]]}}, "notes_on_the_results": {"notes": ["Through its 8 Se, each La shares faces with 2 La and 1 Al, edges with 4 La and 1 Al, and corners with 6 La and 3 Al. Through their 4 Se, Al1 and Al2 each share edges with 3 La, and corners with 6 La. Through its 6 Se, Al3 shares faces with 6 La, and corners with 6 La.", "The Al₂Se₃ in the mixture lies 5 meV per atom below a measured form, which is in space group Cc (COD 2310488).", "The relaxed crystal is itself among the listed phases, one from Alexandria.", "No lower state came from starting with parallel spins.", "Its Fermi level lies about 0.3 eV below a gap of about 1.9 eV, with 1 hole between them for every 23 atoms. A functional without exact exchange, or a high symmetry, can spread out a carrier that the real crystal traps."], "on_the_method": {"known_error": "On compounds with a large volume per atom in our tests, it missed measured formation enthalpies by 0.06 eV per atom and volumes by 1.7% on average. Its competing phases and elements may have used any of our builds. Put on one zero, their energies agreed within 0.13 meV per atom in nine of ten, but about one magnetic run in fifty ended in another state."}}, "run_times": {"relaxation_and_ground_state": ["The learned potential PET-MAD, first guess at the structure, which DFT may not use (23 atoms): 18 s on 4 vCPUs (AMD EPYC).", "r²SCAN+rVV10 single point, 5 runs (23 atoms): from 13 s (18 k-points, spin-polarised) to 26 s (72 k-points, light settings) on 16 vCPUs, summing to 1.7 min.", "r²SCAN+rVV10 relaxation (23 atoms, 72 k-points, 6 steps): 26 s on 16 vCPUs (AMD EPYC).", "r²SCAN+rVV10 single point with band energies (23 atoms, 112 k-points, bands at 74 k-points): 53 s on 16 vCPUs (AMD EPYC).", "Together these used 49 vCPU-minutes."]}}